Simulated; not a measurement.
{"formula": "RbBi3S5", "space_group": "Pnma", "property": "Bader charges", "method": {"name": "r²SCAN+rVV10, with Bader's analysis of the density", "program": "our DFT code", "known_error": "In our tests on over 100 crystals, our DFT code's and VASP's mean charges of an element differed by 0.01 e in the median, and by about 0.3 e at most, in perchlorates, where our DFT code's match a calculation with all the electrons."}, "notes": ["Sites are numbered by element in the order of the structure's list, and are given only where an element's atoms differ by 0.05 e or more.", "A Bader charge is not an oxidation state: in a salt it's usually smaller, and in an alloy it also counts how the atoms share the space.", "Our own script averages the atoms' charges, and gives any maximum of the density on a bond between two like atoms of a non-metal or metalloid to those atoms.", "The values leave out spin–orbit coupling.", "The remaining notes are on the crystal's structure and ground state.", "Without spin–orbit coupling, the gap in r²SCAN+rVV10 of a compound of Pb, Bi or Po can be far wider than the real one, as it is in PbTe and Bi₂Te₃.", "With spin–orbit coupling a gap in r²SCAN+rVV10 is usually too narrow, so it needn't be nearer the real one than the gap without."], "caution": "The crystal's structure or ground state is in some doubt; see the notes after the results.", "values": {"mean_charges_e": {"Rb": 0.83, "Bi": 1.35, "S": -0.98}, "charges_of_unlike_sites_e": {"Bi1": 1.35, "Bi2": 1.38, "Bi3": 1.32, "S1": -1.03, "S2": -0.97, "S3": -0.95, "S4": -1.02, "S5": -0.92}, "mean_basin_volumes_Å3": {"Rb": 29.3, "Bi": 22.5, "S": 31.0}}, "structure": {"cell": {"a": 11.758, "b": 4.063, "c": 21.107}, "sites": [["Rb", "4c", 0.0036, 0.25, 0.1083], ["Bi", "4c", 0.1317, 0.25, 0.6434], ["Bi", "4c", 0.1492, 0.25, 0.307], ["Bi", "4c", 0.324, 0.25, 0.9739], ["S", "4c", 0.0148, 0.25, 0.4191], ["S", "4c", 0.2151, 0.25, 0.8663], ["S", "4c", 0.2418, 0.25, 0.1875], ["S", "4c", 0.2996, 0.25, 0.5257], ["S", "4c", 0.4902, 0.25, 0.759]], "relaxed_in": "r²SCAN+rVV10", "starting_structure": "a calculated one from the Materials Cloud three-dimensional crystals database, as copied in the data set Massive Atomic Diversity"}, "ground_state": {"method": "r²SCAN+rVV10", "program": "our DFT code", "energy_above_hull_meV_per_atom": 0, "magnetic_order": "none"}, "notes_on_the_results": {"notes": ["The remaining notes are on the crystal's structure and ground state.", "The ground state's band edges weren't searched for again with spin–orbit coupling, so its gap with that may be too wide."]}, "run_times": {"this_property": ["Our DFT code, r²SCAN+rVV10 single point with Bader charges (36 atoms, 40 k-points): 55 s on 16 vCPUs (AMD EPYC)."]}}